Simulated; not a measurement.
{"formula": "RbLiSO4", "space_group": "P2_1/c", "property": "band gap", "method": {"name": "HSE06, without phonons or spin–orbit coupling, but for the values that name the coupling", "program": "dft"}, "notes": ["HSE06's band edges were sought on its k-mesh, at points where the ground state's bands lie at or near their edges, and where its own levels pointed to a narrower gap. So a place that symmetry doesn't fix is usually taken from those bands, and is only rough.", "Coordinates of k are in the reciprocal axes of the conventional cell."], "structure": {"cell": {"a": 9.087, "b": 5.285, "c": 17.506, "beta": 90.08}, "sites": [["Rb", "4e", 0.2303, 0.248, 0.2514], ["Rb", "4e", 0.2694, 0.2383, 0.0013], ["Li", "4e", 0.0867, 0.7439, 0.9085], ["Li", "4e", 0.413, 0.746, 0.6586], ["S", "4e", 0.0799, 0.7456, 0.6015], ["S", "4e", 0.4197, 0.7443, 0.8515], ["O", "4e", 0.044, 0.0816, 0.8741], ["O", "4e", 0.0568, 0.0049, 0.6317], ["O", "4e", 0.0869, 0.7463, 0.0173], ["O", "4e", 0.2192, 0.64, 0.6315], ["O", "4e", 0.2818, 0.6391, 0.8832], ["O", "4e", 0.4098, 0.7484, 0.7674], ["O", "4e", 0.4429, 0.0055, 0.8803], ["O", "4e", 0.4548, 0.0832, 0.6243]], "relaxed_in": "r²SCAN", "starting_structure": "a calculated one from the Materials Project"}, "values": {"band_gap_eV": 7.22, "gap_type": "indirect, but nearly direct", "valence_top_at": "near k = (0.43, 0.3, −0.1)", "conduction_bottom_at": "Γ", "least_direct_gap_eV": 7.23, "least_direct_gap_at": "Γ", "band_gap_with_spin_orbit_eV": 7.22}, "ground_state": {"method": "r²SCAN", "program": "dft", "energy_above_hull_meV_per_atom": 0, "band_gap_eV": 6.11, "magnetic_order": "none"}, "notes_on_the_results": {"notes": ["Spin–orbit coupling doesn't change the gap in r²SCAN on this structure, and so is taken not to change HSE06's."], "on_the_method": {"known_error": "In our tests on 19 crystals other than halides to which it gave over 6 eV, HSE06 missed the measured gap, mostly an edge of absorption, by 0.65 eV on average, and was usually too narrow."}}, "run_times": {"this_property": ["HSE06 single point with band energies (56 atoms, 6 k-points, bands at 7 k-points): 69 s on 32 vCPUs (Intel Xeon).", "r²SCAN+SOC single point with band energies (56 atoms, 12 k-points, with a search for the band edges over many further k-points): 30 s on 16 vCPUs (AMD EPYC).", "Together these used 45 vCPU-minutes.", "Of these, the runs added for a study of the band edges with spin–orbit coupling (methods run: r²SCAN+SOC) used 8.0 vCPU-minutes.", "A calculation may also rest on runs that weren't added for it."]}}